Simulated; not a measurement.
{"formula": "Na5Ni2(CO3)2(PO4)2", "space_group": "Pm", "property": "relaxed structure and formation energy", "method": {"name": "r²SCAN+U (U = 2.4 eV on Ni)", "program": "dft", "known_error": "On oxides and halides with a U in our tests, it missed measured formation enthalpies by 0.03 eV per atom and volumes by 1% on average. Its competing phases and elements may have used any of our builds. Put on one zero, their energies agreed within 0.13 meV per atom in nine of ten, but about one magnetic run in fifty ended in another state."}, "notes": ["A learned potential took the relaxation's first steps, and DFT finished it. No distortion of lower symmetry was looked for, except any that an order of spins or orbitals brings, so the crystal may be unstable against one.", "The hull is built from a list of measured and predicted phases of these elements, in the same method. Most of those were relaxed by a learned potential and then loosely by DFT, which in a few left the potential's cell as it was.", "The energies of the metals with a U, and of O₂, F₂ and Cl₂, each have a shift that is fitted to measured formation enthalpies.", "A label such as Na1 counts that element's sites, in the structure's order.", "The formation energy is relative to bcc Na, Ni's fitted energy, graphite, black P (measured enthalpies usually start from red P or else from white P, which lies higher) and O₂'s fitted energy.", "Our list of phases has no other structure of this formula, so none was compared.", "The relaxed crystal is itself among the listed phases, one from the Materials Project.", "Its gap is called direct or indirect in the zone of the magnetic cell, which is twice as large as the crystal's primitive cell and folds its bands.", "In our tests on oxides of divalent Mn or Ni, the gap in r²SCAN with a U was mostly too narrow, by up to 1.8 eV.", "r²SCAN+U can choose the wrong magnetic order, or give one to a crystal that really has none."], "caution": "Some of these results are doubtful; see the notes after them.", "values": {"formation_energy_eV_per_atom": -2.03, "energy_above_hull_meV_per_atom": 21, "band_gap_eV": 0.16, "gap_is_direct": false, "least_direct_gap_eV": 0.17, "density_g_per_cm3": 3.08, "volume_Å3_per_atom": 11.71, "magnetic_order": "antiferromagnetic", "kind_of_order_is_decided_in_this_method": true, "net_moment_μB_per_formula_unit": 0.0, "dimensions_of_bonding": 3, "is_polar": true, "nearest_neighbours_Å": {"C–O": 1.24, "P–O": 1.52, "Ni–O": 1.93, "Na–O": 2.28}, "neighbours": {"Na1": "6 O at 2.30 to 2.63 Å", "Na2": "7 O at 2.32 to 2.79 Å [distorted NaO₇ pentagonal bipyramid]", "Na3": "7 O at 2.28 to 2.78 Å", "Ni1": "6 O at 2.02 to 2.22 Å [NiO₆ octahedron, angles 61 to 116°]", "Ni2": "6 O at 1.93 to 2.10 Å [NiO₆ octahedron, angles 66 to 110°]", "C1 and C2": "3 O at 1.24 to 1.30 Å", "P1 and P2": "4 O at 1.52 to 1.58 Å", "O1 and O4": "1 C at 1.29 Å, 1 Ni at 2.10 to 2.22 Å and 3 Na at 2.30 to 2.52 Å", "O2, O5, O7 and O9": "1 P at 1.53 to 1.58 Å, 1 Ni at 1.93 to 2.03 Å (P–O–Ni 125 to 139°) and 2 Na at 2.29 to 2.53 Å", "O3": "1 C at 1.28 Å and 4 Na (2 at 2.28, 1 at 2.42 and 1 at 2.63 Å)", "O6": "1 C at 1.24 Å and 2 Na at 2.36 Å", "O8 and O10": "1 C at 1.30 Å, 1 Ni at 1.94 to 2.02 Å (C–O–Ni 90 to 93°) and 2 Na at 2.34 to 2.53 Å", "O11": "1 P at 1.52 Å, 1 Ni at 2.06 Å (P–O–Ni 140°) and 2 Na at 2.45 and 2.79 Å", "O12": "1 P at 1.55 Å, 1 Ni at 2.10 Å (P–O–Ni 135°) and 3 Na (1 at 2.40, 1 at 2.43 and 1 at 2.78 Å)"}, "shortest_distances_of_other_pairs_Å": {"Na–C": 2.82, "Na–Ni": 2.99, "Na–Na": 3.16}, "lowest_mixture_of_other_formulas": [{"formula": "Na3Ni(CO3)(PO4)", "space_group": "P2_1/m", "share_of_atoms": 0.52, "formation_energy_eV_per_atom": -2.115}, {"formula": "Na4P2O7", "space_group": "P2_12_12_1", "share_of_atoms": 0.26, "formation_energy_eV_per_atom": -2.502, "structure_is_from": "the Materials Project"}, {"formula": "NiCO3", "space_group": "R-3c", "share_of_atoms": 0.2, "formation_energy_eV_per_atom": -1.506, "structure_is_from": "the Materials Project"}, {"formula": "O2", "share_of_atoms": 0.02}], "energy_above_that_mixture_meV_per_atom": 21}, "structure": {"cell": {"a": 5.043, "b": 6.611, "c": 8.783, "beta": 90.99}, "sites": [["Na", "1a", 0, 0, 0], ["Na", "2c", 0.0138, 0.2578, 0.6652], ["Na", "2c", 0.5216, 0.239, 0.1859], ["Ni", "1a", 0.5498, 0, 0.5705], ["Ni", "1b", 0.9854, 0.5, 0.2701], ["C", "1a", 0.494, 0, 0.8554], ["C", "1b", 0.05, 0.5, 1.0001], ["P", "1a", 0.0622, 0, 0.3379], ["P", "1b", 0.4812, 0.5, 0.5026], ["O", "1a", 0.2844, 0, 0.77], ["O", "1a", 0.3661, 0, 0.3638], ["O", "1a", 0.4791, 0, 1.0007], ["O", "1a", 0.721, 0, 0.7901], ["O", "1a", 0.9262, 0, 0.4916], ["O", "1b", 0.0713, 0.5, 0.8601], ["O", "1b", 0.1742, 0.5, 0.4635], ["O", "1b", 0.2463, 0.5, 0.0976], ["O", "1b", 0.6243, 0.5, 0.348], ["O", "1b", 0.8226, 0.5, 0.0685], ["O", "2c", 0.547, 0.3106, 0.5946], ["O", "2c", 0.984, 0.1856, 0.2389]], "relaxed_in": "r²SCAN+U (U = 2.4 eV on Ni)", "before_relaxation": {"source": "a calculated one from the Alexandria database", "space_group": "Pm", "cell": {"a": 5.163, "b": 6.657, "c": 8.912, "beta": 91.19}, "sites": [["Na", "1a", 0, 0, 0], ["Na", "2c", 0.0156, 0.2614, 0.6601], ["Na", "2c", 0.5201, 0.2438, 0.1802], ["Ni", "1a", 0.552, 0, 0.5676], ["Ni", "1b", 0.9849, 0.5, 0.2718], ["C", "1a", 0.494, 0, 0.8508], ["C", "1b", 0.0435, 0.5, 0.9927], ["P", "1a", 0.0585, 0, 0.3369], ["P", "1b", 0.4822, 0.5, 0.5004], ["O", "1a", 0.2908, 0, 0.7619], ["O", "1a", 0.3587, 0, 0.3661], ["O", "1a", 0.4727, 0, 0.9946], ["O", "1a", 0.72, 0, 0.7888], ["O", "1a", 0.9221, 0, 0.4893], ["O", "1b", 0.068, 0.5, 0.852], ["O", "1b", 0.1813, 0.5, 0.4696], ["O", "1b", 0.2406, 0.5, 0.0867], ["O", "1b", 0.618, 0.5, 0.3464], ["O", "1b", 0.8185, 0.5, 0.056], ["O", "2c", 0.5584, 0.3118, 0.5931], ["O", "2c", 0.9838, 0.1857, 0.2387]]}}, "notes_on_the_results": {"notes": ["Through its 6 O, Na1 shares edges with 6 Na, 2 C and 1 P, and corners with 2 Na (Na–O–Na 180°) and 4 Ni. Through its 7 O, Na2 shares faces with 1 Na and 1 Ni, edges with 2 Na, 1 Ni and 1 P, and corners with 2 Na, 1 Ni, 3 C and 2 P. Through its 7 O, Na3 shares faces with 1 Na and 1 Ni, edges with 3 Na, 1 Ni and 1 P, and corners with 2 Na, 1 Ni, 3 C and 2 P. Through its 6 O, each Ni shares faces with 2 Na, edges with 2 Na and 1 C, and corners with 4 Na and 4 P. Through its 3 O, C1 shares edges with 2 Na and 1 Ni, and corners with 6 Na. Through its 3 O, C2 shares an edge with 1 Ni, and corners with 6 Na. Through its 4 O, P1 shares edges with 3 Na, and corners with 4 Na and 4 Ni. Through its 4 O, P2 shares edges with 2 Na, and corners with 4 Na and 4 Ni.", "Occupations of the d shells' natural orbitals, out of 1 for each spin, with U = 2.4 eV on Ni: Ni1, majority 1.00 × 3, 0.99 × 2 and minority 1.00 × 2, 0.99, 0.14, 0.12; Ni2, majority 1.00 × 3, 0.99, 0.75 and minority 1.00 × 3, 0.24, 0.17.", "The electrons with a U may settle in several states, and this is the lowest that a search found in this cell."]}, "run_times": {"relaxation_and_ground_state": ["The learned potential PET-OMat, first guess at the structure, which DFT may not use (25 atoms): 13 s on 4 vCPUs (AMD EPYC).", "r²SCAN+U single point, 25 runs: from 18 s (25 atoms, 90 k-points, light settings) to 7.6 min (50 atoms, 160 k-points, spin-polarised) on 16 vCPUs, summing to 34 min.", "r²SCAN+U search for the lowest filling of the orbitals (25 atoms, 12 k-points, spin-polarised, light settings): 51 s on 4 vCPUs (AMD EPYC).", "r²SCAN+U search for the lowest filling of the orbitals (50 atoms, 6 k-points, spin-polarised, light settings): 23 s on 16 vCPUs (Intel Xeon).", "r²SCAN+U relaxation, 3 runs (spin-polarised): from 3.0 min (25 atoms, 120 k-points, 10 steps) to 5.7 min (50 atoms, 60 k-points, 8 steps) on 16 vCPUs, summing to 14 min.", "r²SCAN+U single point with band energies, 2 runs (50 atoms, 160 k-points, spin-polarised): 5.6 min (bands at 61 k-points) and 6.7 min (bands at 123 k-points) on 16 vCPUs (Intel Xeon).", "Together these used 16 vCPU-hours."]}}